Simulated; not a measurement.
{"molecule": "MoOF", "what": "How fluorooxomolybdenum ionises, takes up an electron and breaks into ions, in the gas", "formula": "FMoO", "about": "Each species is calculated as one molecule in vacuum, in its lowest form found. Molecules are chosen to fill series, and some have never been made.", "series": ["The ions of MOF, in the gas", "The ions of MoFX (X doubly bound), in the gas", "The ions of Mo(O)X, in the gas", "The ions of MoOₙF, in the gas", "The ions of MoOFₙ, in the gas", "Ions by the loss of O from MOF, in the gas", "Ions by the loss of X from MoFX (X doubly bound), in the gas", "Ions by the loss of O from Mo(O)X, in the gas", "Ions by the loss of O from MoOFₙ, in the gas", "Ions by the loss of F from MOF, in the gas", "Ions by the loss of F from MoFX (X doubly bound), in the gas", "Ions by the loss of X from Mo(O)X, in the gas", "Ions by the loss of F from MoOₙF, in the gas", "Ions by the loss of F from MoOFₙ, in the gas"], "method": {"program": "PySCF 2.15.1, with density fitting. Our own code converges most of its orbitals, by direct minimisation, moves the atoms, and does some of its sums in a faster order.", "structures": "Relaxed in ωB97X-D3(BJ) and def2-TZVP (def2-SVP on C and H past 12 atoms), with core potentials beyond Kr, and with diffuse s and p functions for an anion. Differences of its forces gave the harmonic vibrations. Hirshfeld's charges and spins rest on spherical, spin-restricted Hartree–Fock atoms in their ground configurations, with fractional fillings.", "search": "A neutral's shapes, conformers and spins were searched with the learned potential OrbMol-v2, and then with DFT. Each ion was relaxed in its likely spins, first in def2-SVP, from the neutral's structure, from forms that the potential proposed and, with up to 8 atoms, from stretched and bent ones. It's the lowest form that any start reached, even if its bonds changed. Other isomers weren't searched for, and may lie lower.", "energies": "Differences of single points on those structures, with all electrons and scalar relativity (X2C), in x2c-TZVPPall with diffuse s, p and d functions (on H, x2c-TZVPall with a diffuse s). Each electronic state is the lowest found in ωB97X-D3(BJ), and the other methods start from it. Open shells are unrestricted, and so is a singlet where that was found to lower it. The main method is ωB97M-V, whose VV10 term is added after convergence, and B2GP-PLYP is a double hybrid. Each species has the spin that is lowest in ωB97M-V, unless all three other functionals put another lower. PBE0, and r²SCAN more so, tend to spread a hole or an extra electron too widely, which makes such ions too stable. An anion counts only if it holds its electron, in ωB97M-V and at its own structure, since the energy of one that doesn't depends on the basis.", "CCSD(T)": "On BHandHLYP's determinant of the same state, in x2c-QZVPPall with diffuse s to f functions (on H, x2c-TZVPPall with diffuse s and p). The empty orbitals are cut to the natural ones with fillings over about 10⁻⁴, and MP2 adds the rest. The valence is correlated, with the outer core of groups 1 to 12 and the filled d shell of groups 13 and 14. It isn't extrapolated to a complete basis.", "shared_terms": "Every method's value includes the same spin–orbit shift, from two-component X2C with Boettger's screening, in a split-valence basis, with 30% exact and 70% non-collinear Slater exchange, whose spin part is scaled where a transition metal's spin would otherwise change. In tests that scaling itself lowered a state by up to 0.14 eV (2% of an ionisation energy), and which states had it isn't recorded. The shift can also miss much of a degenerate level's lowering, which matters most in small radicals of heavy metals. Adiabatic values and thresholds are for 0 K, with the same unscaled zero-point energies. Vertical ones have none. An affinity is positive where the anion lies below the neutral.", "neutrals_whose_search_was_refined_in_PBE0-D3(BJ)_in_dft": ["MoOF", "MoF", "MoO"]}, "checks_against_measurements": ["On 24 measured vertical ionisation energies of transition metals' compounds (d⁰ and d¹⁰ halides and oxides, metallocenes and two carbonyls), ωB97M-V is off by a mean of 0.22 eV (2.3%), which passes the limit of 5% that was set beforehand, as do its trends. It had no case like this one, so this counts as unchecked.", "On 23 measured adiabatic ionisation energies of transition metals' compounds (small oxides, carbonyls, Cp compounds and three monofluorides), ωB97M-V is off by a mean of 0.22 eV (2.9%), which passes the limit of 5% that was set beforehand, as do its trends. It had no case like this one, so this counts as unchecked.", "On 36 measured adiabatic electron affinities of transition metals' compounds (mostly oxides and carbonyls, with only two halides), ωB97M-V is off by a mean of 0.20 eV (9.8%), which passes the limit of 12% that was set beforehand, as do its trends. It had no case like this one, so this counts as unchecked.", "On 14 measured vertical detachment energies (two thirds of them of metal halides' closed-shell anions), ωB97M-V is off by a mean of 0.13 eV (2.7%), but that is too few to judge. It gave no value for 1 more. Its mean signed error is -2.0%, and its largest is 0.22 eV. Its differences between related molecules are 17% off, and 5 of the 5 that are clearly not zero have the right sign. The other methods' mean errors are PBE0-D3(BJ) 11.1% on 14, r²SCAN-D4 15.0% on 14, B2GP-PLYP-D3(BJ) 5.4% on 14, CCSD(T) 1.2% on 14.", "On 16 measured thresholds of dissociative ionisation (of halomethanes, three hydrides and three carbonyls), ωB97M-V is off by a mean of 0.25 eV (2.1%), which passes the limit of 3% that was set beforehand, as do its trends. It had no case like this one, so this counts as unchecked.", "Vertical affinities and the other thresholds have no check of their own."], "check_of_the_search": "120 of these molecules, of up to 25 atoms, were drawn at random and calculated again from other starts, with twice the search. Of 63 main-group ones, 59 kept their ionisation energies and adiabatic affinity within 0.05 eV (about 0.5% of an ionisation energy), and in 1 a value changed by over 0.2 eV or only one search found the ion. Of 57 with a transition metal, 54 kept their ionisation energies and adiabatic affinity within 0.05 eV (about 0.5% of an ionisation energy), and in none a value changed by over 0.2 eV or only one search found the ion.", "check_in_a_second_code": "Psi4 1.11 repeated ωB97M-V's single points for 56 small molecules drawn at random, from its own first guess and with no search for the electronic state. Of 99 adiabatic ionisation energies and affinities, 88 agree within 0.02 eV (about 0.2% of an ionisation energy, or 1% of an affinity), and 9 differ by over 0.1 eV. In 8 of those Psi4's total energies are the higher, as they would be if it stopped in a higher state. The median difference is 0.3 meV. ", "doubts": ["Some of these results are doubtful; see the notes after them."], "ionisation": {"vertical_ionisation_energy": {"eV": {"ωB97M-V": 8.54, "PBE0-D3(BJ)": 8.68, "r²SCAN-D4": 8.73, "B2GP-PLYP-D3(BJ)": 8.52, "CCSD(T)": 8.61}, "agreement": "They agree on its sign, and span 0.21 eV (2% of ωB97M-V's).", "of_which_eV": {"spin–orbit": 0.0}}, "adiabatic_ionisation_energy": {"eV": {"ωB97M-V": 8.39, "PBE0-D3(BJ)": 8.53, "r²SCAN-D4": 8.61, "B2GP-PLYP-D3(BJ)": 8.42, "CCSD(T)": 8.54}, "agreement": "They agree on its sign, and span 0.22 eV (3% of ωB97M-V's).", "of_which_eV": {"zero-point": 0.01, "spin–orbit": 0.0}}, "the_ion's_relaxation_from_the_neutral's_structure_in_ωB97M-V_eV": -0.16, "the_orbital_that_is_emptied_in_ωB97M-V": {"percent_on": {"Mo 5s": 48, "Mo 4d": 28, "O 2p": 13, "beyond the free atoms' filled and partly filled shells": 9}, "rms_radius_Å": 1.6, "without_that_electron_it_is_a": "triplet"}}, "attachment": {"vertical_electron_affinity": {"eV": {"ωB97M-V": 1.33, "PBE0-D3(BJ)": 1.1, "r²SCAN-D4": 1.04, "B2GP-PLYP-D3(BJ)": 1.22, "CCSD(T)": 1.29}, "agreement": "They agree on its sign, and span 0.29 eV (22% of ωB97M-V's).", "of_which_eV": {"spin–orbit": 0.0}}, "adiabatic_electron_affinity": {"eV": {"ωB97M-V": 1.38, "PBE0-D3(BJ)": 1.13, "r²SCAN-D4": 1.09, "B2GP-PLYP-D3(BJ)": 1.29, "CCSD(T)": 1.36}, "agreement": "They agree on its sign, and span 0.29 eV (21% of ωB97M-V's).", "of_which_eV": {"zero-point": 0.01, "spin–orbit": 0.0}}, "anion's_vertical_detachment_energy": {"eV": {"ωB97M-V": 1.42, "PBE0-D3(BJ)": 1.17, "r²SCAN-D4": 1.11, "B2GP-PLYP-D3(BJ)": 1.31, "CCSD(T)": 1.36}, "agreement": "They agree on its sign, and span 0.31 eV (22% of ωB97M-V's).", "of_which_eV": {"spin–orbit": 0.0}}, "the_ion's_relaxation_from_the_neutral's_structure_in_ωB97M-V_eV": -0.04, "the_extra_electron's_orbital_in_the_relaxed_anion_in_ωB97M-V": {"percent_on": {"Mo 5s": 65, "Mo 4d": 27, "O 2p": 4}, "rms_radius_Å": 2.1, "without_that_electron_it_is_a": "quartet"}}, "breaking": {"a_threshold_is": "The least energy that an electron has to bring, for two parts at rest in their lowest forms. An ion can appear later than that, since no barrier or rate of breaking is calculated, and attachment happens only at the molecule's resonances, which aren't calculated either. A negative threshold means that the step gives out energy. To break a bond into neutrals or an ion pair, an electron usually has to excite the molecule first, which can take several eV more than the energy given. Only the breaks that are listed were calculated, and another, such as one within a ligand or the loss of H2 or HX, may need less.", "breaks": [{"parts": [{"species": "MoF", "name": "molybdenum monofluoride", "spins": {"MoF": "sextet", "MoF⁺": "quintet", "MoF⁻": "quintet"}, "in_ωB97M-V_eV": {"adiabatic ionisation energy": 7.86, "adiabatic electron affinity": 0.88}}, {"species": "O", "name": "oxygen atom", "spins": {"O": "triplet", "O⁺": "quartet", "O⁻": "doublet"}, "in_ωB97M-V_eV": {"adiabatic ionisation energy": 13.79, "adiabatic electron affinity": 1.47}}], "thresholds": [{"bond dissociation energy at 0 K": "MoOF → MoF + O", "eV": {"ωB97M-V": 6.32, "PBE0-D3(BJ)": 6.23, "r²SCAN-D4": 6.52, "B2GP-PLYP-D3(BJ)": 6.67, "CCSD(T)": 6.62}, "agreement": "They agree on its sign, and span 0.44 eV (7% of ωB97M-V's).", "of_which_eV": {"zero-point": -0.08, "spin–orbit": 0.0}}, {"dissociative ionisation": "e⁻ + MoOF → MoF⁺ + O + 2 e⁻", "eV": {"ωB97M-V": 14.18, "PBE0-D3(BJ)": 14.27, "r²SCAN-D4": 14.78, "B2GP-PLYP-D3(BJ)": 14.57, "CCSD(T)": 14.63}, "agreement": "They agree on its sign, and span 0.60 eV (4% of ωB97M-V's).", "of_which_eV": {"zero-point": -0.07, "spin–orbit": -0.01}, "dissociation_energy_of_MoOF⁺_into_these_in_ωB97M-V_eV": 5.79}, {"dissociative ionisation": "e⁻ + MoOF → MoF + O⁺ + 2 e⁻", "eV": {"ωB97M-V": 20.11, "PBE0-D3(BJ)": 20.06, "r²SCAN-D4": 20.2, "B2GP-PLYP-D3(BJ)": 20.32, "CCSD(T)": 20.12}, "agreement": "They agree on its sign, and span 0.26 eV (1% of ωB97M-V's).", "of_which_eV": {"zero-point": -0.08, "spin–orbit": 0.0}, "dissociation_energy_of_MoOF⁺_into_these_in_ωB97M-V_eV": 11.71}, {"dissociative attachment": "e⁻ + MoOF → MoF⁻ + O", "eV": {"ωB97M-V": 5.44, "PBE0-D3(BJ)": 5.58, "r²SCAN-D4": 5.9, "B2GP-PLYP-D3(BJ)": 5.88, "CCSD(T)": 5.68}, "agreement": "They agree on its sign, and span 0.46 eV (8% of ωB97M-V's).", "of_which_eV": {"zero-point": -0.08, "spin–orbit": 0.0}, "dissociation_energy_of_MoOF⁻_into_these_in_ωB97M-V_eV": 6.82}, {"dissociative attachment": "e⁻ + MoOF → MoF + O⁻", "eV": {"ωB97M-V": 4.85, "PBE0-D3(BJ)": 4.86, "r²SCAN-D4": 5.03, "B2GP-PLYP-D3(BJ)": 5.29, "CCSD(T)": 5.23}, "agreement": "They agree on its sign, and span 0.44 eV (9% of ωB97M-V's).", "of_which_eV": {"zero-point": -0.08, "spin–orbit": 0.0}, "dissociation_energy_of_MoOF⁻_into_these_in_ωB97M-V_eV": 6.23}, {"ion pair": "e⁻ + MoOF → MoF⁺ + O⁻ + e⁻", "eV": {"ωB97M-V": 12.71, "PBE0-D3(BJ)": 12.91, "r²SCAN-D4": 13.29, "B2GP-PLYP-D3(BJ)": 13.2, "CCSD(T)": 13.24}, "agreement": "They agree on its sign, and span 0.58 eV (5% of ωB97M-V's).", "of_which_eV": {"zero-point": -0.07, "spin–orbit": -0.01}}]}, {"parts": [{"species": "MoO", "name": "molybdenum monoxide", "spins": {"MoO": "quintet", "MoO⁺": "quartet", "MoO⁻": "quartet"}, "in_ωB97M-V_eV": {"adiabatic ionisation energy": 7.53, "adiabatic electron affinity": 1.18}}, {"species": "F", "name": "fluorine atom", "spins": {"F": "doublet", "F⁺": "triplet", "F⁻": "singlet"}, "in_ωB97M-V_eV": {"adiabatic ionisation energy": 17.43, "adiabatic electron affinity": 3.34}}], "thresholds": [{"bond dissociation energy at 0 K": "MoOF → MoO + F", "eV": {"ωB97M-V": 6.01, "PBE0-D3(BJ)": 5.85, "r²SCAN-D4": 6.0, "B2GP-PLYP-D3(BJ)": 6.05, "CCSD(T)": 6.05}, "agreement": "They agree on its sign, and span 0.20 eV (3% of ωB97M-V's).", "of_which_eV": {"zero-point": -0.05, "spin–orbit": -0.05}}, {"dissociative ionisation": "e⁻ + MoOF → MoO⁺ + F + 2 e⁻", "eV": {"ωB97M-V": 13.55, "PBE0-D3(BJ)": 13.48, "r²SCAN-D4": 13.67, "B2GP-PLYP-D3(BJ)": 13.44, "CCSD(T)": 13.47}, "agreement": "They agree on its sign, and span 0.23 eV (2% of ωB97M-V's).", "of_which_eV": {"zero-point": -0.05, "spin–orbit": 0.0}, "dissociation_energy_of_MoOF⁺_into_these_in_ωB97M-V_eV": 5.15}, {"dissociative ionisation": "e⁻ + MoOF → MoO + F⁺ + 2 e⁻", "eV": {"ωB97M-V": 23.44, "PBE0-D3(BJ)": 23.28, "r²SCAN-D4": 23.52, "B2GP-PLYP-D3(BJ)": 23.42, "CCSD(T)": 23.38}, "agreement": "They agree on its sign, and span 0.24 eV (1% of ωB97M-V's).", "of_which_eV": {"zero-point": -0.05, "spin–orbit": -0.05}, "dissociation_energy_of_MoOF⁺_into_these_in_ωB97M-V_eV": 15.05}, {"dissociative attachment": "e⁻ + MoOF → MoO⁻ + F", "eV": {"ωB97M-V": 4.83, "PBE0-D3(BJ)": 4.93, "r²SCAN-D4": 5.12, "B2GP-PLYP-D3(BJ)": 5.0, "CCSD(T)": 4.82}, "agreement": "They agree on its sign, and span 0.30 eV (6% of ωB97M-V's).", "of_which_eV": {"zero-point": -0.06, "spin–orbit": -0.04}, "dissociation_energy_of_MoOF⁻_into_these_in_ωB97M-V_eV": 6.21}, {"dissociative attachment": "e⁻ + MoOF → MoO + F⁻", "eV": {"ωB97M-V": 2.68, "PBE0-D3(BJ)": 2.63, "r²SCAN-D4": 2.71, "B2GP-PLYP-D3(BJ)": 2.7, "CCSD(T)": 2.71}, "agreement": "They agree on its sign, and span 0.08 eV (3% of ωB97M-V's).", "of_which_eV": {"zero-point": -0.05, "spin–orbit": -0.05}, "dissociation_energy_of_MoOF⁻_into_these_in_ωB97M-V_eV": 4.06}, {"ion pair": "e⁻ + MoOF → MoO⁺ + F⁻ + e⁻", "eV": {"ωB97M-V": 10.21, "PBE0-D3(BJ)": 10.26, "r²SCAN-D4": 10.39, "B2GP-PLYP-D3(BJ)": 10.08, "CCSD(T)": 10.12}, "agreement": "They agree on its sign, and span 0.31 eV (3% of ωB97M-V's).", "of_which_eV": {"zero-point": -0.05, "spin–orbit": 0.0}}]}], "notes": ["In ωB97M-V the lowest dissociative ionisation here is e⁻ + MoOF → MoO⁺ + F + 2 e⁻, at 13.55 eV. It's the lowest in the other methods too.", "In ωB97M-V the lowest dissociative attachment here is e⁻ + MoOF → MoO + F⁻, at 2.68 eV. It's the lowest in the other methods too."]}, "structures": [{"species": "MoOF", "spin": "quartet", "⟨S²⟩_in_ωB97M-V": 3.77, "spins_relaxed": ["doublet", "quartet"], "electronic_energies_of_other_low_spins_over_this_one_eV": {"doublet": {"ωB97M-V": 0.43, "PBE0-D3(BJ)": 0.55, "r²SCAN-D4": 0.5, "B2GP-PLYP-D3(BJ)": 0.5, "note": "This is a mixture of spins (⟨S²⟩ is 1.42 in ωB97M-V), so the pure doublet's gap may differ much."}}, "in_ωB97X-D3(BJ)": {"parts": [{"part": "Mo", "count": 1, "Hirshfeld_charge_e": 0.67, "Hirshfeld_spin": 2.95}, {"part": "O", "count": 1, "distances_Å": {"Mo–O": 1.663}, "Hirshfeld_charge_e": -0.36, "Hirshfeld_spin": 0.0}, {"part": "F", "count": 1, "distances_Å": {"Mo–F": 1.887}, "Hirshfeld_charge_e": -0.31, "Hirshfeld_spin": 0.05}], "angles_degrees": {"F–Mo–O": [140]}, "zero_point_energy_eV": 0.118, "harmonic_wavenumbers_cm⁻¹": "186 650 1064", "atoms_Å": "Mo 0.000 0.000 0.000; O 1.614 0.282 0.284; F -1.439 0.743 -0.968"}}, {"species": "MoOF⁺", "spin": "triplet", "⟨S²⟩_in_ωB97M-V": 2.01, "spins_relaxed": ["singlet", "triplet"], "electronic_energies_of_other_low_spins_over_this_one_eV": {"singlet": {"ωB97M-V": 0.35, "PBE0-D3(BJ)": 0.31, "r²SCAN-D4": 0.15, "B2GP-PLYP-D3(BJ)": 0.27, "note": "This is a mixture of spins (⟨S²⟩ is 1.00 in ωB97M-V), so the pure singlet's gap may differ much. It's probably about twice as large."}}, "starts_relaxed": {"by the learned potential": 44, "by DFT": 16}, "in_ωB97X-D3(BJ)": {"parts": [{"part": "Mo", "count": 1, "Hirshfeld_charge_e": 1.36, "Hirshfeld_spin": 1.99}, {"part": "O", "count": 1, "distances_Å": {"Mo–O": 1.613}, "Hirshfeld_charge_e": -0.17, "Hirshfeld_spin": -0.07}, {"part": "F", "count": 1, "distances_Å": {"Mo–F": 1.829}, "Hirshfeld_charge_e": -0.19, "Hirshfeld_spin": 0.08}], "angles_degrees": {"F–Mo–O": [129]}, "zero_point_energy_eV": 0.13, "harmonic_wavenumbers_cm⁻¹": "193 741 1171", "atoms_Å": "Mo 0.000 0.000 0.000; O 0.531 0.363 1.479; F -0.574 -1.609 -0.652"}}, {"species": "MoOF⁻", "spin": "triplet", "⟨S²⟩_in_ωB97M-V": 2.03, "spins_relaxed": ["singlet", "triplet", "quintet"], "electronic_energies_of_other_low_spins_over_this_one_eV": {"singlet": {"ωB97M-V": 0.39, "PBE0-D3(BJ)": 0.28, "r²SCAN-D4": 0.14, "B2GP-PLYP-D3(BJ)": 0.28, "note": "This is a mixture of spins (⟨S²⟩ is 1.01 in ωB97M-V), so the pure singlet's gap may differ much. It's probably about twice as large."}, "quintet": {"ωB97M-V": 0.43, "PBE0-D3(BJ)": 0.17, "r²SCAN-D4": 0.12, "B2GP-PLYP-D3(BJ)": 0.47}}, "starts_relaxed": {"by the learned potential": 60, "by DFT": 24}, "in_ωB97X-D3(BJ)": {"parts": [{"part": "Mo", "count": 1, "Hirshfeld_charge_e": -0.12, "Hirshfeld_spin": 2.03}, {"part": "O", "count": 1, "distances_Å": {"Mo–O": 1.694}, "Hirshfeld_charge_e": -0.5, "Hirshfeld_spin": -0.05}, {"part": "F", "count": 1, "distances_Å": {"Mo–F": 1.93}, "Hirshfeld_charge_e": -0.39, "Hirshfeld_spin": 0.02}], "angles_degrees": {"F–Mo–O": [143]}, "zero_point_energy_eV": 0.106, "harmonic_wavenumbers_cm⁻¹": "144 570 993", "atoms_Å": "Mo 0.000 0.000 0.000; O 1.679 0.120 0.190; F -1.467 0.500 -1.150"}}], "notes_on_the_results": {"doubts": ["ωB97M-V is 0.53 eV from CCSD(T) for e⁻ + MoOF → MoF⁺ + O⁻ + e⁻ (and over 0.35 eV for 2 more thresholds), so the main value is unsure.", "CCSD(T) is unsure, since its triples move it by 0.76 eV for e⁻ + MoOF → MoF + O⁺ + 2 e⁻ (and over 0.6 eV for 2 more thresholds).", "The methods disagree on the spin of MoF⁻: the septet is lower in r²SCAN-D4, by up to 0.07 eV. The relaxed MoF⁻ is taken as the quintet in every method.", "The methods disagree on the spin of MoO⁺: the doublet is lower in ωB97M-V, by up to 0.10 eV. The relaxed MoO⁺ is taken as the quartet in every method.", "The methods disagree on the spin of MoO⁻: the sextet is lower in PBE0-D3(BJ) and r²SCAN-D4, by up to 0.23 eV. The relaxed MoO⁻ is taken as the quartet in every method."]}, "run_times": ["ωB97X-D3(BJ) relaxations of a neutral species, with its vibrations, and its single points in four functionals and with spin–orbit coupling, and its ions at that structure, its Hartree–Fock orbitals and its dipole in small fields, in PySCF, 5 runs (1 to 3 atoms): 14 to 713 s each on 4 vCPUs (AMD EPYC).", "CCSD(T) in a quadruple-zeta basis, in PySCF, 9 runs (2 to 3 atoms): 30 to 427 s each on 8 vCPUs (AMD EPYC, Intel Xeon).", "search over the ions' shapes, conformers and spins, with the learned potential OrbMol-v2 (3 atoms): 26 s on 4 vCPUs (AMD EPYC).", "ωB97X-D3(BJ) relaxations of a cation, with its vibrations, and its single points in four functionals and with spin–orbit coupling, in PySCF, 5 runs (1 to 3 atoms): 7 to 272 s each on 4 vCPUs (AMD EPYC, Intel Xeon).", "ωB97X-D3(BJ) relaxations of an anion, with its vibrations, and its single points in four functionals and with spin–orbit coupling, in PySCF, 5 runs (1 to 3 atoms): 10 to 485 s each on 4 vCPUs (AMD EPYC).", "CCSD(T) in a quadruple-zeta basis, in PySCF, 9 runs (1 to 2 atoms): 5 to 182 s each on 4 vCPUs (AMD EPYC)."]}